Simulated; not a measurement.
{"film": "amorphous AlN", "guest": "Cr", "method": "Plane-wave PAW DFT in our DFT code, at Γ, in fixed periodic cells with one added atom of the guest. Many starts were proposed by a learned potential, and r²SCAN found every structure here, with a cutoff of 330 eV, coarse grids and a held total spin. Energies are single points at those structures, with a free spin and the program's search for lower electronic states, in r²SCAN, r²SCAN+rVV10 and PBEsol at 570 eV, and in HSE06 and DD-PBE0 at 510 eV. (The cutoffs are smooth, and the program's warnings quote their upper ends, 10% higher.) Another method may prefer another site, spin or path than r²SCAN's. DD-PBE0 is PBE0 with 1/ε∞ of exact exchange, here 0.23. A full shell with a wide gap was tested for a magnetic state only in r²SCAN. There is no spin–orbit coupling, and no thermal or zero-point term. A cell's highest filled and lowest empty Kohn–Sham levels are given where they lie at the guest, shifted for its images, which can put them outside the gap.", "cells": "The film is modelled by 6 periodic cells, with no surface, which were chosen from 12 for a low energy and a wide gap. First the learned potential PET-MAD-S 1.6 quenched them from the melt at a median rate of about 100 K/ps, with springs to keep hot anions from pairing. r²SCAN, in an earlier build of our DFT code, then aged each by keeping whichever of over 100 local disturbances lowered it, and r²SCAN+rVV10 relaxed it to zero stress. This record uses 3 of them.", "check_against_measurements": "We found no measured energy of solution or charge level to check these against. Ten ions' bonds in silica, two silicate glasses and As₂Se₃ were a mean of 3.7% from those in X-ray absorption, and mostly too long, which missed our mark of 3%. The measured ions have compensating charges nearby, which these lack, and six are in a glass of another composition.", "known_errors": "Cells scatter by a median 0.14 eV, and in 10 trials another seed's first search moved the stablest energy by a mean of 0.15 eV (each about 6% of a typical one), and at worst by 0.65 eV. In cells four times as large, 9 energies at charge +1 moved by a mean of 0.02 eV (about 1%), 16 at +2 by 0.10 eV (2%), and 10 at higher charges by 0.25 eV (5%), and at worst by 0.53 eV. About a tenth of charged sites have a potential that is centred away from the guest, and can be further off. VASP's r²SCAN, at the same structures, differed from 21 energies of solution by a mean of 0.04 eV (1.5%). A search twice as hard found a site over 0.1 eV lower for 16 of 81 charges, and ended that much higher for 3. Real films have rarer and deeper sites, and other defects, than a few small cells do, and their density may differ.", "film_alone": {"atoms_in_a_cell": {"Al": 54, "N": 54}, "density_g_per_cm3": 3.11, "r²SCAN_permittivity_at_Γ_as_a_median_of_three_cells": {"static": 9.71, "optical": 4.26}, "gap_at_Γ_eV": {"r²SCAN": 2.81, "r²SCAN+rVV10": 2.77, "PBEsol": 2.27, "HSE06": 3.54, "DD-PBE0": 4.12}}, "definitions": "An energy of solution is that of moving one atom from its own crystal (antiferromagnetic bcc Cr, relaxed in each semilocal method on a dense mesh), or from the vacuum, to the lowest site found in a cell. Any electrons go to or from the middle of that method's gap. A real contact sets another Fermi level, and each eV higher adds the charge × 1 eV, so a negative energy needn't mean that the metal dissolves. A charge is the whole cell's, and needn't be the guest's oxidation state. Its images are corrected by Kumagai and Oba's scheme. Charges from 0 to +4 were tried. A learned potential relaxed over 100 starts in a cell, in its voids and its bonds, and at each charge r²SCAN relaxed the lowest few and some others. In cell 2 r²SCAN also started from low sites found there for V. The guest replaces no atom, so a slow reaction with the film could end lower. A charge has values only if r²SCAN leaves no loose electron, hole or spin in the film in at least half of the cells, though the film's own bonds may take up or give a pair of electrons. A level under 0 or over the gap lies in a band. Two of the film's atoms count as bonded up to 0.33 Å over their covalent radii's sum, unless both are Si, Ge, B or P and they share two or more N, O or C neighbours. A bond is listed as broken or made only if their distance also changes by over 0.5 Å, and a metal's contacts with metals, Si or Ge aren't listed.", "stablest_charge_at_mid-gap": {"r²SCAN": "+1", "r²SCAN+rVV10": "+1", "PBEsol": "+1", "HSE06": "+2", "DD-PBE0": "+2"}, "its_mean_energy_of_solution_eV": {"from_its_crystal": {"r²SCAN": 1.73, "r²SCAN+rVV10": 1.64, "PBEsol": 2.13}, "from_the_free_atom": {"r²SCAN": -1.76, "r²SCAN+rVV10": -2.11, "PBEsol": -2.62, "HSE06": -1.78, "DD-PBE0": -1.8}}, "references'_moments_μB": {"the_free_atom": 6.0, "an_atom_of_its_crystal": {"r²SCAN": 2.4, "r²SCAN+rVV10": 2.4, "PBEsol": 0.0}}, "mean_charge_levels_over_the_valence_edge_eV": {"r²SCAN": {"+4/+3": -0.18, "+3/+2": 0.63, "+2/+1": 1.25, "+1/0": 1.53}, "r²SCAN+rVV10": {"+4/+3": -0.19, "+3/+2": 0.62, "+2/+1": 1.26, "+1/0": 1.52}, "PBEsol": {"+4/+3": 0.04, "+3/+2": 0.58, "+2/+1": 1.11, "+1/0": 1.28}, "HSE06": {"+4/+3": 0.07, "+3/+2": 1.0, "+2/+1": 1.94, "+1/0": 2.05}, "DD-PBE0": {"+4/+3": 0.41, "+3/+2": 1.3, "+2/+1": 2.23, "+1/0": 2.34}}, "methods_agree_on": {"the_stablest_charge": false, "the_sign_from_its_crystal": true, "the_sign_from_the_free_atom": true}, "by_charge": {"0": {"mean_from_its_crystal_eV": {"r²SCAN": 1.85, "r²SCAN+rVV10": 1.78, "PBEsol": 2.28}, "mean_from_the_free_atom_eV": {"r²SCAN": -1.64, "r²SCAN+rVV10": -1.97, "PBEsol": -2.47, "HSE06": -1.33, "DD-PBE0": -1.35}, "r²SCAN_lowest_sites": {"cell 1": {"from_its_crystal_eV": 2.15, "the_same_in_VASP_6.6.1_eV": 2.11, "film's_bonds_changed": {"broken": {"Al–N": 4}, "made": {"Al–N": 4}}, "neighbours_Å": "N 1.96, N 2.01, Al 2.65, Al 2.77, Al 3.18", "guest's_Bader_charge_e": 0.31, "cell's_moment_μB": 4.0, "guest's_Hirshfeld_moment_μB": 3.52, "highest_filled_level": {"over_the_film's_valence_edge_eV": 1.21, "share_on_the_guest": 0.57}, "lowest_empty_level": {"over_the_film's_valence_edge_eV": 2.83, "share_on_the_guest": 0.45}, "atoms_within_3.6_Å_of_the_guest_xyz": "N 1.84 -0.61 0.24; N -1.65 -0.04 1.15; Al 0.12 2.41 -1.09; Al 1.74 -0.26 2.03; Al -2.47 -1.18 -0.06; Al 0.67 -0.42 -2.65; N 0.42 -1.58 2.41; N -1.30 -2.67 -0.16; Al -1.20 -0.79 2.83; Al 0.12 -2.96 1.15; Al 2.23 -2.18 -0.73; N -2.76 -0.36 -1.73; N 1.14 -2.24 -2.27; Al -2.37 1.34 2.13; N -1.66 2.64 -1.50; Al -2.09 1.17 -2.53; Al 3.51 0.06 -0.11; N 2.32 1.54 2.19"}, "cell 2": {"from_its_crystal_eV": 1.85, "film's_bonds_changed": {"broken": {"Al–N": 7}, "made": {"Al–N": 5}}, "neighbours_Å": "N 2.07, N 2.11, N 2.18, Al 2.66", "guest's_Bader_charge_e": 0.9, "cell's_moment_μB": 4.0, "guest's_Hirshfeld_moment_μB": 3.51, "highest_filled_level": {"over_the_film's_valence_edge_eV": 1.41, "share_on_the_guest": 0.18}, "atoms_within_3.6_Å_of_the_guest_xyz": "N -0.85 -1.66 0.90; N -0.29 1.47 1.49; N 1.55 0.92 -1.23; Al 0.14 1.90 -1.84; Al -0.16 -1.31 -2.31; Al 0.86 -2.23 1.17; N -1.63 1.51 -1.59; Al 2.38 -0.75 -1.35; Al -2.00 -0.89 2.10; Al -2.92 0.65 -0.58; N 2.41 -1.86 0.23; Al -1.18 -2.93 -0.43; Al 0.75 2.91 1.26; N -2.94 0.67 1.26; Al -2.03 2.18 1.71; N 0.31 3.44 -0.61; Al 2.29 2.56 -0.82; Al -0.41 1.20 3.33"}, "cell 3": {"from_its_crystal_eV": 1.55, "film's_bonds_changed": {"broken": {"Al–N": 3}, "made": {"Al–N": 2}}, "neighbours_Å": "N 1.98, N 2.03, N 2.36, Al 2.49, Al 2.99", "guest's_Bader_charge_e": 0.32, "cell's_moment_μB": 4.0, "guest's_Hirshfeld_moment_μB": 3.42, "highest_filled_level": {"over_the_film's_valence_edge_eV": 1.23, "share_on_the_guest": 0.55}, "atoms_within_3.6_Å_of_the_guest_xyz": "N -0.79 1.77 0.39; N 1.38 -1.38 -0.56; N 0.17 1.09 -2.08; Al -1.55 -1.56 -1.17; Al 1.25 -0.41 -2.21; Al 0.22 2.59 -1.03; Al 0.33 -2.82 0.03; Al -1.99 -1.55 1.60; Al 0.15 2.39 1.80; Al -2.52 1.48 1.08; Al 2.90 -1.28 0.55; N -0.45 -2.74 1.71; Al -1.53 1.00 -2.72; N 1.88 1.83 2.15; N -2.41 -0.58 -2.42; N -2.49 0.08 2.44; N -3.03 -1.77 0.04; Al 1.71 0.26 3.09"}}}, "+1": {"mean_from_its_crystal_eV": {"r²SCAN": 1.73, "r²SCAN+rVV10": 1.64, "PBEsol": 2.13}, "mean_from_the_free_atom_eV": {"r²SCAN": -1.76, "r²SCAN+rVV10": -2.11, "PBEsol": -2.62, "HSE06": -1.61, "DD-PBE0": -1.64}, "r²SCAN_lowest_sites": {"cell 1": {"from_its_crystal_eV": 2.19, "the_same_in_VASP_6.6.1_eV": 2.22, "charge_correction_in_that_eV": 0.22, "film's_bonds_changed": {"broken": {"Al–N": 2}, "made": {"Al–N": 1}}, "neighbours_Å": "N 1.98, N 2.01, N 2.08, N 2.33, Al 2.41, N 2.50", "guest's_Bader_charge_e": 1.14, "cell's_moment_μB": 3.0, "guest's_Hirshfeld_moment_μB": 3.28, "atoms_within_3.6_Å_of_the_guest_xyz": "N -1.70 -0.94 -0.39; N 0.89 -1.76 -0.42; N 1.73 1.02 -0.53; N -1.11 2.05 0.06; Al 0.62 2.18 0.81; N 0.29 1.01 2.26; Al 1.85 -0.76 -1.65; Al -1.02 -2.19 1.04; Al -2.51 0.73 -0.26; Al -1.07 -1.19 -2.16; N 0.47 -2.01 2.30; Al 1.37 -0.41 2.77; Al 1.91 -2.30 1.06; Al 3.17 0.77 0.66; N 2.83 -0.79 1.59; N 0.74 -0.76 -3.17; Al -1.12 2.96 -1.54; Al 1.98 2.20 -1.94; Al 0.29 -3.34 -1.12"}, "cell 2": {"from_its_crystal_eV": 1.59, "charge_correction_in_that_eV": 0.1, "film's_bonds_changed": {"broken": {"Al–N": 7}, "made": {"Al–N": 5}}, "neighbours_Å": "N 2.04, N 2.06, N 2.14, N 2.66, Al 2.84", "guest's_Bader_charge_e": 1.01, "cell's_moment_μB": 5.0, "guest's_Hirshfeld_moment_μB": 3.7, "highest_filled_level": {"over_the_film's_valence_edge_eV": 0.79, "share_on_the_guest": 0.65}, "atoms_within_3.6_Å_of_the_guest_xyz": "N -0.29 1.39 1.47; N -0.85 -1.71 0.77; N 1.52 0.81 -1.26; Al 0.14 1.83 -1.88; N -1.61 1.37 -1.62; Al 0.83 -2.32 1.14; Al -0.17 -1.41 -2.46; Al 2.41 -0.83 -1.38; Al -2.00 -0.99 2.04; Al -2.94 0.57 -0.60; N 2.38 -1.94 0.19; Al 0.75 2.83 1.24; N -2.94 0.58 1.23; Al -1.22 -3.08 -0.45; Al -2.05 2.09 1.69; N 0.30 3.34 -0.63; Al 2.28 2.46 -0.85; Al -0.41 1.10 3.31"}, "cell 3": {"from_its_crystal_eV": 1.41, "charge_correction_in_that_eV": 0.23, "film's_bonds_changed": {"broken": {"Al–N": 3}, "made": {"Al–N": 2}}, "neighbours_Å": "N 1.95, N 1.99, N 2.02, Al 2.48, Al 3.18", "guest's_Bader_charge_e": 0.59, "cell's_moment_μB": 3.0, "guest's_Hirshfeld_moment_μB": 2.78, "highest_filled_level": {"over_the_film's_valence_edge_eV": 0.07, "share_on_the_guest": 0.64}, "lowest_empty_level": {"over_the_film's_valence_edge_eV": 1.67, "share_on_the_guest": 0.48}, "atoms_within_3.6_Å_of_the_guest_xyz": "N -0.81 1.68 0.55; N 1.31 -1.43 -0.44; N 0.09 0.93 -1.79; Al -1.59 -1.58 -1.07; Al 1.24 -0.51 -2.13; Al 0.19 2.56 -0.88; Al 0.27 -2.90 0.09; Al 0.13 2.36 1.94; Al -2.56 1.45 1.20; Al -2.12 -1.61 1.75; Al -1.58 0.96 -2.59; Al 2.87 -1.32 0.65; N -0.50 -2.68 1.76; N -2.46 -0.62 -2.31; N 1.87 1.81 2.26; N -3.05 -1.79 0.15; N -2.52 0.05 2.56"}}}, "+2": {"mean_from_its_crystal_eV": {"r²SCAN": 1.89, "r²SCAN+rVV10": 1.76, "PBEsol": 2.15}, "mean_from_the_free_atom_eV": {"r²SCAN": -1.6, "r²SCAN+rVV10": -1.98, "PBEsol": -2.6, "HSE06": -1.78, "DD-PBE0": -1.8}, "r²SCAN_lowest_sites": {"cell 1": {"from_its_crystal_eV": 1.95, "the_same_in_VASP_6.6.1_eV": 1.98, "charge_correction_in_that_eV": 0.71, "film's_bonds_changed": {"broken": {"Al–N": 2}, "made": {"Al–N": 1}}, "neighbours_Å": "N 1.98, N 2.01, N 2.07, N 2.35, Al 2.41, N 2.49", "guest's_Bader_charge_e": 1.15, "cell's_moment_μB": 4.0, "guest's_Hirshfeld_moment_μB": 3.29, "highest_filled_level": {"over_the_film's_valence_edge_eV": 0.4, "share_on_the_guest": 0.61}, "atoms_within_3.6_Å_of_the_guest_xyz": "N -1.71 -0.92 -0.41; N 0.89 -1.75 -0.44; N 1.71 1.03 -0.54; N -1.10 2.08 0.07; Al 0.65 2.17 0.82; N 0.28 1.01 2.26; Al 1.84 -0.75 -1.67; Al -1.03 -2.17 1.02; Al -2.51 0.76 -0.28; Al -1.08 -1.17 -2.18; N 0.46 -2.00 2.27; Al 1.37 -0.40 2.75; Al 1.91 -2.29 1.04; Al 3.17 0.77 0.64; N 2.83 -0.79 1.57; N 0.71 -0.74 -3.19; Al 1.91 2.18 -1.98; Al 0.27 -3.32 -1.14; Al -1.05 3.12 -1.40"}, "cell 2": {"from_its_crystal_eV": 1.41, "charge_correction_in_that_eV": 0.65, "film's_bonds_changed": {"broken": {"Al–N": 2}, "made": {"Al–N": 2}}, "neighbours_Å": "N 2.03, N 2.08, N 2.26, N 2.44, N 2.44, Al 2.62", "guest's_Bader_charge_e": 1.21, "cell's_moment_μB": 4.0, "guest's_Hirshfeld_moment_μB": 3.39, "highest_filled_level": {"over_the_film's_valence_edge_eV": 0.06, "share_on_the_guest": 0.54}, "lowest_empty_level": {"over_the_film's_valence_edge_eV": 1.83, "share_on_the_guest": 0.56}, "atoms_within_3.6_Å_of_the_guest_xyz": "N -1.50 0.83 1.09; N -0.59 0.50 -1.93; N -1.17 -1.91 0.34; N 1.40 -1.61 -1.18; N 1.79 0.50 1.57; Al 1.74 1.91 0.42; Al -0.07 -1.16 -2.49; Al -2.65 -0.75 0.28; Al 0.64 -2.77 0.07; N 2.23 1.46 -1.32; Al 0.70 1.75 -2.37; Al 1.96 -1.16 2.28; Al 2.99 -0.31 -1.19; Al -1.40 0.44 2.99; Al -0.79 -2.39 2.21; N 1.02 -2.66 1.85; Al -0.55 2.78 2.00; Al -2.25 1.21 -2.36; Al -2.69 2.17 0.48"}, "cell 3": {"from_its_crystal_eV": 2.31, "charge_correction_in_that_eV": 0.76, "film's_bonds_changed": "none", "neighbours_Å": "N 2.00, N 2.14, N 2.18, N 2.55, Al 2.58, Al 2.96, Al 3.05", "guest's_Bader_charge_e": 1.19, "cell's_moment_μB": 4.0, "guest's_Hirshfeld_moment_μB": 3.48, "lowest_empty_level": {"over_the_film's_valence_edge_eV": 0.89, "share_on_the_guest": 0.62}, "atoms_within_3.6_Å_of_the_guest_xyz": "N 1.66 0.36 -1.06; N -1.05 -0.75 1.71; N -1.77 -0.62 -1.12; N 1.83 -0.51 1.69; Al -1.75 -1.86 0.37; Al 0.49 -1.87 1.78; Al 2.79 0.58 0.43; Al 1.09 1.52 2.29; Al -1.79 0.90 2.21; N -0.51 2.34 1.79; Al 2.10 -1.31 -1.72; Al -0.61 2.98 0.00; N -0.24 -3.05 0.60; Al -0.74 -0.37 -3.04; Al 1.33 1.68 -2.37; Al -3.11 0.92 -0.73; N -2.11 2.42 -1.10; N 0.87 3.13 -1.22; N 2.39 2.25 1.22; N 2.48 -2.55 -0.39; N 0.74 -1.53 -3.17"}}}, "+3": {"mean_from_its_crystal_eV": {"r²SCAN": 2.67, "r²SCAN+rVV10": 2.53, "PBEsol": 2.71}, "mean_from_the_free_atom_eV": {"r²SCAN": -0.82, "r²SCAN+rVV10": -1.22, "PBEsol": -2.04, "HSE06": -1.01, "DD-PBE0": -1.04}, "r²SCAN_lowest_sites": {"cell 1": {"from_its_crystal_eV": 2.48, "the_same_in_VASP_6.6.1_eV": 2.54, "charge_correction_in_that_eV": 1.58, "film's_bonds_changed": {"broken": {"Al–N": 3}, "made": {"Al–N": 1}}, "neighbours_Å": "N 1.92, N 2.05, N 2.07, N 2.15, N 2.21, Al 2.49, N 2.49, Al 2.54, Al 2.55", "guest's_Bader_charge_e": 1.51, "cell's_moment_μB": 3.0, "guest's_Hirshfeld_moment_μB": 2.6, "highest_filled_level": {"over_the_film's_valence_edge_eV": -1.02, "share_on_the_guest": 0.53}, "lowest_empty_level": {"over_the_film's_valence_edge_eV": 1.32, "share_on_the_guest": 0.62}, "atoms_within_3.6_Å_of_the_guest_xyz": "N 0.61 -1.49 -1.04; N -1.81 -0.37 -0.88; N 1.12 1.35 -1.09; N -0.19 1.37 1.65; N -0.09 -1.52 1.60; Al 0.93 0.00 2.31; N 2.25 -0.39 0.98; Al -1.67 -1.86 0.44; Al 0.04 2.55 0.18; Al 1.49 -2.03 0.50; Al 1.40 -0.39 -2.28; Al 2.68 1.19 0.06; Al -2.82 1.22 -0.81; Al -1.48 -0.73 -2.73; N -1.68 2.69 -0.45; Al -0.19 -2.98 -1.71"}, "cell 2": {"from_its_crystal_eV": 2.49, "charge_correction_in_that_eV": 1.49, "film's_bonds_changed": {"broken": {"Al–N": 3}, "made": {"Al–N": 2}}, "neighbours_Å": "N 1.98, N 2.00, N 2.02, N 2.33, N 2.60, Al 2.88", "guest's_Bader_charge_e": 1.54, "cell's_moment_μB": 3.0, "guest's_Hirshfeld_moment_μB": 2.75, "lowest_empty_level": {"over_the_film's_valence_edge_eV": 0.38, "share_on_the_guest": 0.59}, "atoms_within_3.6_Å_of_the_guest_xyz": "N -0.52 0.61 -1.81; N -1.43 0.86 1.10; N -1.03 -1.70 0.38; N 1.45 -1.45 -1.09; N 1.87 0.66 1.68; Al 0.01 -1.03 -2.46; Al -2.61 -0.60 0.37; Al 0.77 -2.67 0.16; Al 1.85 2.11 0.61; N 2.22 1.59 -1.13; Al 0.77 1.91 -2.26; Al 3.06 -0.17 -1.07; Al -0.67 -2.22 2.31; Al 2.06 -1.00 2.38; Al -1.29 0.61 3.03; N 1.13 -2.50 1.93; Al -2.20 1.34 -2.26; Al -2.54 2.30 0.59; Al -1.50 -3.11 -0.84; N -3.32 -0.14 -1.35"}, "cell 3": {"from_its_crystal_eV": 3.05, "charge_correction_in_that_eV": 1.42, "film's_bonds_changed": {"broken": {"Al–N": 3}, "made": {"Al–N": 3}}, "neighbours_Å": "N 1.98, N 1.99, N 2.09, N 2.17, N 2.19", "guest's_Bader_charge_e": 1.55, "cell's_moment_μB": 3.0, "guest's_Hirshfeld_moment_μB": 2.68, "highest_filled_level": {"over_the_film's_valence_edge_eV": -0.85, "share_on_the_guest": 0.44}, "lowest_empty_level": {"over_the_film's_valence_edge_eV": 0.71, "share_on_the_guest": 0.59}, "atoms_within_3.6_Å_of_the_guest_xyz": "N -0.56 -1.55 1.10; N -1.32 1.42 0.47; N 1.16 0.67 1.60; N -0.72 -1.18 -1.67; N 1.70 0.53 -1.27; Al 1.19 -1.16 -2.09; Al 2.06 1.71 0.36; Al -1.91 -1.88 -0.26; Al -0.03 2.13 1.68; Al 0.76 -0.92 2.50; Al -1.80 2.13 -1.16; Al 0.75 -2.99 0.80; N 1.59 -2.80 -0.95; Al -2.14 -1.42 2.23; N 1.03 3.23 0.50; Al 1.37 1.94 -2.48; Al -2.13 -0.68 -2.76; N -0.36 2.78 -2.20; Al -2.87 1.44 1.62"}}}, "+4": {"mean_from_its_crystal_eV": {"r²SCAN": 4.26, "r²SCAN+rVV10": 4.11, "PBEsol": 3.8}, "mean_from_the_free_atom_eV": {"r²SCAN": 0.77, "r²SCAN+rVV10": 0.36, "PBEsol": -0.95, "HSE06": 0.69, "DD-PBE0": 0.61}, "r²SCAN_lowest_sites": {"cell 1": {"from_its_crystal_eV": 5.01, "the_same_in_VASP_6.6.1_eV": 5.11, "charge_correction_in_that_eV": 2.85, "film's_bonds_changed": {"broken": {"Al–N": 3}, "made": {"Al–N": 1}}, "neighbours_Å": "N 1.86, N 1.87, N 2.06, N 2.06, N 2.32, Al 2.55, Al 2.56", "guest's_Bader_charge_e": 1.66, "cell's_moment_μB": 2.0, "guest's_Hirshfeld_moment_μB": 1.88, "lowest_empty_level": {"over_the_film's_valence_edge_eV": -0.94, "share_on_the_guest": 0.61}, "atoms_within_3.6_Å_of_the_guest_xyz": "N 0.75 -1.44 -0.89; N -1.66 -0.40 -0.77; N 1.24 1.29 -1.01; N -0.01 1.25 1.64; N 0.06 -1.58 1.70; Al 0.22 2.53 0.24; Al -1.51 -1.96 0.62; Al 1.11 -0.08 2.36; Al 1.67 -2.06 0.63; Al 1.57 -0.40 -2.20; N 2.46 -0.46 1.10; Al 2.83 1.12 0.16; N -1.52 2.62 -0.37; Al -2.71 1.20 -0.73; Al -1.34 -0.76 -2.68; Al -0.04 -3.00 -1.59"}, "cell 2": {"from_its_crystal_eV": 3.73, "charge_correction_in_that_eV": 2.21, "film's_bonds_changed": {"broken": {"Al–N": 8}, "made": {"Al–N": 8}}, "neighbours_Å": "N 1.84, N 1.85, N 1.89, N 2.01, N 2.46", "guest's_Bader_charge_e": 1.69, "cell's_moment_μB": 2.0, "guest's_Hirshfeld_moment_μB": 1.85, "lowest_empty_level": {"over_the_film's_valence_edge_eV": 0.05, "share_on_the_guest": 0.53}, "atoms_within_3.6_Å_of_the_guest_xyz": "N -0.63 -1.23 -1.22; N 1.01 -0.48 1.47; N -0.12 1.63 -0.93; N -1.74 0.03 1.02; N 2.10 -0.24 -1.26; Al -2.35 -0.59 -0.93; Al 1.02 0.96 -2.20; Al 1.15 -1.72 -1.77; Al -0.53 -0.82 2.54; Al 1.70 1.35 1.72; N 0.04 2.32 2.04; Al -1.76 1.97 1.63; Al 2.00 -2.09 1.14; N 1.19 -3.00 -0.40; Al -1.87 2.36 -1.23; Al -0.65 -3.09 -0.83; Al 1.30 2.92 -0.71; N 2.64 2.27 0.45"}, "cell 3": {"from_its_crystal_eV": 4.05, "charge_correction_in_that_eV": 2.18, "film's_bonds_changed": {"broken": {"Al–N": 7}, "made": {"Al–N": 6}}, "neighbours_Å": "N 1.78, N 1.86, N 1.89, N 2.00, Al 3.12", "guest's_Bader_charge_e": 1.68, "cell's_moment_μB": 2.0, "guest's_Hirshfeld_moment_μB": 1.86, "highest_filled_level": {"over_the_film's_valence_edge_eV": -1.3, "share_on_the_guest": 0.59}, "lowest_empty_level": {"over_the_film's_valence_edge_eV": 0.34, "share_on_the_guest": 0.57}, "atoms_within_3.6_Å_of_the_guest_xyz": "N -0.17 1.44 1.04; N 1.56 -0.15 -1.00; N 0.12 -1.18 1.46; N -1.08 -1.16 -1.21; Al 0.38 -0.75 -2.38; Al 0.20 0.44 2.54; Al -1.60 -1.71 1.41; Al -0.52 3.01 0.20; N -2.88 -0.28 1.18; Al -2.91 1.11 -0.19; Al 1.02 -2.76 1.09; N -1.78 2.44 -1.05; Al 2.79 1.33 -1.17; Al 3.05 -1.31 -0.47; N -0.11 0.78 -3.35; Al -1.23 -3.08 -0.95; N 2.01 0.46 2.78; Al -2.67 -1.00 -2.16"}}}}, "doubts": ["Some of these results are doubtful; see the notes after them."], "notes_on_the_results": {"doubts": ["At charge +1 in cell 1, in r²SCAN, r²SCAN+rVV10, PBEsol and HSE06, an electron lies in the film, away from the guest."]}, "run_times": ["relaxations with a learned potential, and not DFT, 30 runs (109 atoms): 6 to 20 s each on one shared H100.", "relaxations at each charge, in r²SCAN at the searches' cutoff, in our DFT code, 3 runs (109 atoms): 171 to 235 s each on one H100.", "single points in r²SCAN, then r²SCAN+rVV10, then PBEsol, with the search for lower states, in our DFT code, 18 runs (108 to 109 atoms): 38 to 287 s each on 8 vCPUs (AMD EPYC, AMD EPYC 9755).", "single points in HSE06, then DD-PBE0, with the search for lower states, in our DFT code, 3 runs (108 atoms): 12 to 17 s each on one H200.", "relaxations of the film with the guest taken out, in r²SCAN at the searches' cutoff, in our DFT code, 5 runs (108 atoms): 91 to 486 s each on 4 vCPUs (AMD EPYC 9755).", "single points in r²SCAN, with the search for lower states, in our DFT code, 5 runs (108 atoms): 44 to 205 s each on 8 vCPUs (AMD EPYC 9755).", "single points in HSE06, then DD-PBE0, with the search for lower states, in our DFT code, 15 runs (109 atoms): 23 to 42 s each on one H100.", "relaxations at each charge, in r²SCAN at the searches' cutoff, in our DFT code, 5 runs (109 atoms): 232 to 372 s each on 4 vCPUs (AMD EPYC 9755).", "the free atom in r²SCAN, in our DFT code (1 atoms): 26 s on 8 vCPUs (AMD EPYC).", "the free atom in r²SCAN+rVV10, in our DFT code (1 atoms): 35 s on 8 vCPUs (AMD EPYC).", "the free atom in PBEsol, in our DFT code (1 atoms): 19 s on 8 vCPUs (AMD EPYC).", "the free atom in HSE06, in our DFT code (1 atoms): 29 s on 8 vCPUs (AMD EPYC).", "the free atom in DD-PBE0, in our DFT code (1 atoms): 36 s on 8 vCPUs (AMD EPYC 9755).", "the guest's own crystal, relaxed in r²SCAN, in our DFT code (2 atoms): 11 s on 8 vCPUs (AMD EPYC).", "the guest's own crystal, relaxed in r²SCAN+rVV10, in our DFT code (2 atoms): 11 s on 8 vCPUs (AMD EPYC).", "the guest's own crystal, relaxed in PBEsol, in our DFT code (2 atoms): 16 s on 8 vCPUs (AMD EPYC)."]}